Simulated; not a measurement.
{"material": "amorphous Ba₀.₆Zr₀.₄O₁.₄ on GaN", "family": "amorphous insulators on GaN and silicon carbide", "design": {"channel": "GaN", "host": "Ba", "guest": "Zr", "share": 0.4, "nitrogen": 0}, "what": "one periodic stack of amorphous Ba₀.₆Zr₀.₄O₁.₄ and GaN(0001), with two interfaces", "formula": "Ba24Ga120Zr16H18N120O65", "method": "Quenched from the melt with the learned potential PET-MAD, and partly relaxed in r²SCAN with the channel's inner planes held. The barriers use this stack's line-up, HSE06 edges for the channel, and dielectric-dependent PBE0 edges for the vibrating glass. The channel is two mirrored halves, whose backs are capped with hydrogen and face each other across a gap.", "check_against_measurements": {"summary": "Barriers for holes were compared with 18 photoemission values from three groups, mostly of simple oxides on GaN. A change of insulator within one group's values was 0.63 eV off, against 1.03 eV for predicting no change, but among the metal oxides alone it was hardly better than predicting no change. Barriers for electrons failed the same check (1.6 eV off, no better than no change), and oxynitrides, the interface's own dipole and the other properties are unchecked.", "properties": {"barrier for holes": {"bar": "missed, with an error in a change of 0.63 eV, where 0.5 was allowed and predicting no change gives 1.03", "least_change_taken_as_resolved": "0.65 eV"}}, "failed": {"barrier for electrons": "an error in a change of 1.63 eV, against a bar of 0.50 and 1.60 for predicting no change"}}, "known_limit": "Against 12 measured cases on GaN and SiC, ten of this method's conduction edges were within about 0.8 eV, as often high as low. MgO's was about 3 eV too low, and that of an oxide of Al and Ti 1.5 eV too high. So a change in the barrier for electrons between insulators was no better than predicting none.", "caveats": ["By our own rule, a cell is partly crystallised if its cations' strongest Bragg peak is over half a perfect crystal's. Glassy ones have 0.15 to 0.4 of it, and some lie between.", "The hybrid's gaps of these glasses can miss those of real films by about 2 eV either way. Silica's is 9.9 eV against a measured 8.9 (Afanas'ev and Stesmans, 2000), and MgO's barriers on GaN are 2.3 eV for holes and 0.1 for electrons, against a measured 1.2 and 2.8 (Supardan and colleagues, 2019)."], "quench_ps": 13.8, "partly_crystallised": false, "strongest_bragg_peak_of_the_cations": 0.241, "barriers_ev": {"electrons": 2.051, "holes": -0.036}, "r2scan_gap_at_one_k_point_ev": 1.356, "largest_force_left_ev_angstrom": 0.375, "structure_from_learned_potential": {"lattice_angstrom": [[9.567, 5.524, 0.0], [-9.567, 5.524, 0.0], [0.0, 0.0, 50.157]], "sites_fractional": [["Ga", 0.9987, 0.5126, 0.5632], ["Ga", 0.1714, 0.8335, 0.5583], ["Ga", 0.0043, 0.9925, 0.5629], ["Ga", 0.1658, 0.3404, 0.5598], ["Ga", 0.3354, 0.6694, 0.56], ["Ga", 0.3501, 0.1712, 0.5554], ["Ga", 0.4928, 0.4993, 0.5601], ["Ga", 0.6669, 0.8386, 0.552], ["Ga", 0.4989, 0.0218, 0.5586], ["Ga", 0.6499, 0.3196, 0.5574], ["Ga", 0.8235, 0.6622, 0.559], ["Ga", 0.835, 0.169, 0.5615], ["N", 0.1681, 0.6657, 0.5468], ["N", 0.3289, 0.9974, 0.5435], ["N", 0.1711, 0.1673, 0.5498], ["N", 0.3331, 0.5047, 0.5458], ["N", 0.501, 0.8464, 0.5482], ["N", 0.5018, 0.3446, 0.5439], ["N", 0.6589, 0.667, 0.5461], ["N", 0.8418, 0.0023, 0.5479], ["N", 0.6729, 0.1679, 0.5453], ["N", 0.8233, 0.493, 0.5481], ["N", 0.9985, 0.8273, 0.547], ["N", 0.9964, 0.3396, 0.5482], ["Ga", 0.1661, 0.6654, 0.508], ["Ga", 0.3323, 0.9987, 0.5058], ["Ga", 0.1666, 0.1668, 0.5086], ["Ga", 0.3334, 0.5004, 0.5076], ["Ga", 0.4975, 0.8346, 0.5073], ["Ga", 0.5009, 0.3356, 0.506], ["Ga", 0.6654, 0.6643, 0.5068], ["Ga", 0.8373, 0.003, 0.5076], ["Ga", 0.6682, 0.1667, 0.507], ["Ga", 0.8331, 0.4987, 0.5084], ["Ga", 0.0002, 0.8331, 0.5081], ["Ga", 0.9992, 0.3352, 0.5089], ["N", 0.0, 0.5, 0.4949], ["N", 0.1667, 0.8333, 0.4949], ["N", 0.0, 0.0, 0.4949], ["N", 0.1667, 0.3333, 0.4949], ["N", 0.3333, 0.6667, 0.4949], ["N", 0.3333, 0.1667, 0.4949], ["N", 0.5, 0.5, 0.4949], ["N", 0.6667, 0.8333, 0.4949], ["N", 0.5, 0.0, 0.4949], ["N", 0.6667, 0.3333, 0.4949], ["N", 0.8333, 0.6667, 0.4949], ["N", 0.8333, 0.1667, 0.4949], ["Ga", 0.0, 0.5, 0.4558], ["Ga", 0.1667, 0.8333, 0.4558], ["Ga", 0.0, 0.0, 0.4558], ["Ga", 0.1667, 0.3333, 0.4558], ["Ga", 0.3333, 0.6667, 0.4558], ["Ga", 0.3333, 0.1667, 0.4558], ["Ga", 0.5, 0.5, 0.4558], ["Ga", 0.6667, 0.8333, 0.4558], ["Ga", 0.5, 0.0, 0.4558], ["Ga", 0.6667, 0.3333, 0.4558], ["Ga", 0.8333, 0.6667, 0.4558], ["Ga", 0.8333, 0.1667, 0.4558], ["N", 0.1667, 0.6667, 0.4431], ["N", 0.3333, 1.0, 0.4431], ["N", 0.1667, 0.1667, 0.4431], ["N", 0.3333, 0.5, 0.4431], ["N", 0.5, 0.8333, 0.4431], ["N", 0.5, 0.3333, 0.4431], ["N", 0.6667, 0.6667, 0.4431], ["N", 0.8333, 1.0, 0.4431], ["N", 0.6667, 0.1667, 0.4431], ["N", 0.8333, 0.5, 0.4431], ["N", 0.0, 0.8333, 0.4431], ["N", 1.0, 0.3333, 0.4431], ["Ga", 0.1667, 0.6667, 0.4041], ["Ga", 0.3333, 1.0, 0.4041], ["Ga", 0.1667, 0.1667, 0.4041], ["Ga", 0.3333, 0.5, 0.4041], ["Ga", 0.5, 0.8333, 0.4041], ["Ga", 0.5, 0.3333, 0.4041], ["Ga", 0.6667, 0.6667, 0.4041], ["Ga", 0.8333, 1.0, 0.4041], ["Ga", 0.6667, 0.1667, 0.4041], ["Ga", 0.8333, 0.5, 0.4041], ["Ga", 0.0, 0.8333, 0.4041], ["Ga", 1.0, 0.3333, 0.4041], ["N", 0.0, 0.5, 0.3913], ["N", 0.1667, 0.8333, 0.3913], ["N", 0.0, 0.0, 0.3913], ["N", 0.1667, 0.3333, 0.3913], ["N", 0.3333, 0.6667, 0.3913], ["N", 0.3333, 0.1667, 0.3913], ["N", 0.5, 0.5, 0.3913], ["N", 0.6667, 0.8333, 0.3913], ["N", 0.5, 0.0, 0.3913], ["N", 0.6667, 0.3333, 0.3913], ["N", 0.8333, 0.6667, 0.3913], ["N", 0.8333, 0.1667, 0.3913], ["Ga", 0.0, 0.5, 0.3523], ["Ga", 0.1667, 0.8333, 0.3523], ["Ga", 0.0, 0.0, 0.3523], ["Ga", 0.1667, 0.3333, 0.3523], ["Ga", 0.3333, 0.6667, 0.3523], ["Ga", 0.3333, 0.1667, 0.3523], ["Ga", 0.5, 0.5, 0.3523], ["Ga", 0.6667, 0.8333, 0.3523], ["Ga", 0.5, 0.0, 0.3523], ["Ga", 0.6667, 0.3333, 0.3523], ["Ga", 0.8333, 0.6667, 0.3523], ["Ga", 0.8333, 0.1667, 0.3523], ["N", 0.1667, 0.6667, 0.3395], ["N", 0.3333, 1.0, 0.3395], ["N", 0.1667, 0.1667, 0.3395], ["N", 0.3333, 0.5, 0.3395], ["N", 0.5, 0.8333, 0.3395], ["N", 0.5, 0.3333, 0.3395], ["N", 0.6667, 0.6667, 0.3395], ["N", 0.8333, 1.0, 0.3395], ["N", 0.6667, 0.1667, 0.3395], ["N", 0.8333, 0.5, 0.3395], ["N", 0.0, 0.8333, 0.3395], ["N", 1.0, 0.3333, 0.3395], ["H", 0.3333, 1.0, 0.3192], ["H", 0.1667, 0.1667, 0.3192], ["H", 0.3333, 0.5, 0.3192], ["H", 0.5, 0.8333, 0.3192], ["H", 0.6667, 0.6667, 0.3192], ["H", 0.6667, 0.1667, 0.3192], ["H", 0.8333, 0.5, 0.3192], ["H", 0.0, 0.8333, 0.3192], ["H", 1.0, 0.3333, 0.3192], ["Ga", 0.9985, 0.499, 0.9978], ["Ga", 0.166, 0.8327, 0.0057], ["Ga", 0.0011, 0.0016, 0.9974], ["Ga", 0.169, 0.3399, 0.9994], ["Ga", 0.3332, 0.6656, 0.9985], ["Ga", 0.3361, 0.1773, 0.9938], ["Ga", 0.5028, 0.5119, 0.0002], ["Ga", 0.6725, 0.8316, 0.0094], ["Ga", 0.5028, 0.0038, 0.0069], ["Ga", 0.6705, 0.3372, 0.9988], ["Ga", 0.8387, 0.667, 0.9996], ["Ga", 0.835, 0.1683, 0.9968], ["N", 0.1666, 0.6664, 0.0126], ["N", 0.3343, 0.0044, 0.0109], ["N", 0.1679, 0.1685, 0.0106], ["N", 0.3339, 0.5049, 0.0137], ["N", 0.5028, 0.8343, 0.0126], ["N", 0.5013, 0.3382, 0.0108], ["N", 0.6762, 0.6682, 0.0153], ["N", 0.8368, 0.004, 0.0124], ["N", 0.6695, 0.1688, 0.0129], ["N", 0.8363, 0.5008, 0.0129], ["N", 0.0036, 0.8393, 0.0132], ["N", 0.9981, 0.3324, 0.0122], ["Ga", 0.1656, 0.664, 0.052], ["Ga", 0.3325, 0.0026, 0.0524], ["Ga", 0.1675, 0.1675, 0.0502], ["Ga", 0.3331, 0.4997, 0.0519], ["Ga", 0.4979, 0.8313, 0.0533], ["Ga", 0.5, 0.3335, 0.0503], ["Ga", 0.6676, 0.6635, 0.0535], ["Ga", 0.8375, 0.0045, 0.0522], ["Ga", 0.6704, 0.1701, 0.0522], ["Ga", 0.8343, 0.5, 0.0514], ["Ga", 0.9983, 0.8341, 0.0522], ["Ga", 0.0003, 0.3337, 0.0509], ["N", 0.0, 0.5, 0.0645], ["N", 0.1667, 0.8333, 0.0645], ["N", 0.0, 0.0, 0.0645], ["N", 0.1667, 0.3333, 0.0645], ["N", 0.3333, 0.6667, 0.0645], ["N", 0.3333, 0.1667, 0.0645], ["N", 0.5, 0.5, 0.0645], ["N", 0.6667, 0.8333, 0.0645], ["N", 0.5, 0.0, 0.0645], ["N", 0.6667, 0.3333, 0.0645], ["N", 0.8333, 0.6667, 0.0645], ["N", 0.8333, 0.1667, 0.0645], ["Ga", 0.0, 0.5, 0.1036], ["Ga", 0.1667, 0.8333, 0.1036], ["Ga", 0.0, 0.0, 0.1036], ["Ga", 0.1667, 0.3333, 0.1036], ["Ga", 0.3333, 0.6667, 0.1036], ["Ga", 0.3333, 0.1667, 0.1036], ["Ga", 0.5, 0.5, 0.1036], ["Ga", 0.6667, 0.8333, 0.1036], ["Ga", 0.5, 0.0, 0.1036], ["Ga", 0.6667, 0.3333, 0.1036], ["Ga", 0.8333, 0.6667, 0.1036], ["Ga", 0.8333, 0.1667, 0.1036], ["N", 0.1667, 0.6667, 0.1163], ["N", 0.3333, 1.0, 0.1163], ["N", 0.1667, 0.1667, 0.1163], ["N", 0.3333, 0.5, 0.1163], ["N", 0.5, 0.8333, 0.1163], ["N", 0.5, 0.3333, 0.1163], ["N", 0.6667, 0.6667, 0.1163], ["N", 0.8333, 1.0, 0.1163], ["N", 0.6667, 0.1667, 0.1163], ["N", 0.8333, 0.5, 0.1163], ["N", 0.0, 0.8333, 0.1163], ["N", 1.0, 0.3333, 0.1163], ["Ga", 0.1667, 0.6667, 0.1553], ["Ga", 0.3333, 1.0, 0.1553], ["Ga", 0.1667, 0.1667, 0.1553], ["Ga", 0.3333, 0.5, 0.1553], ["Ga", 0.5, 0.8333, 0.1553], ["Ga", 0.5, 0.3333, 0.1553], ["Ga", 0.6667, 0.6667, 0.1553], ["Ga", 0.8333, 1.0, 0.1553], ["Ga", 0.6667, 0.1667, 0.1553], ["Ga", 0.8333, 0.5, 0.1553], ["Ga", 0.0, 0.8333, 0.1553], ["Ga", 1.0, 0.3333, 0.1553], ["N", 0.0, 0.5, 0.1681], ["N", 0.1667, 0.8333, 0.1681], ["N", 0.0, 0.0, 0.1681], ["N", 0.1667, 0.3333, 0.1681], ["N", 0.3333, 0.6667, 0.1681], ["N", 0.3333, 0.1667, 0.1681], ["N", 0.5, 0.5, 0.1681], ["N", 0.6667, 0.8333, 0.1681], ["N", 0.5, 0.0, 0.1681], ["N", 0.6667, 0.3333, 0.1681], ["N", 0.8333, 0.6667, 0.1681], ["N", 0.8333, 0.1667, 0.1681], ["Ga", 0.0, 0.5, 0.2071], ["Ga", 0.1667, 0.8333, 0.2071], ["Ga", 0.0, 0.0, 0.2071], ["Ga", 0.1667, 0.3333, 0.2071], ["Ga", 0.3333, 0.6667, 0.2071], ["Ga", 0.3333, 0.1667, 0.2071], ["Ga", 0.5, 0.5, 0.2071], ["Ga", 0.6667, 0.8333, 0.2071], ["Ga", 0.5, 0.0, 0.2071], ["Ga", 0.6667, 0.3333, 0.2071], ["Ga", 0.8333, 0.6667, 0.2071], ["Ga", 0.8333, 0.1667, 0.2071], ["N", 0.1667, 0.6667, 0.2199], ["N", 0.3333, 1.0, 0.2199], ["N", 0.1667, 0.1667, 0.2199], ["N", 0.3333, 0.5, 0.2199], ["N", 0.5, 0.8333, 0.2199], ["N", 0.5, 0.3333, 0.2199], ["N", 0.6667, 0.6667, 0.2199], ["N", 0.8333, 1.0, 0.2199], ["N", 0.6667, 0.1667, 0.2199], ["N", 0.8333, 0.5, 0.2199], ["N", 0.0, 0.8333, 0.2199], ["N", 1.0, 0.3333, 0.2199], ["H", 0.3333, 1.0, 0.2402], ["H", 0.1667, 0.1667, 0.2402], ["H", 0.3333, 0.5, 0.2402], ["H", 0.5, 0.8333, 0.2402], ["H", 0.6667, 0.6667, 0.2402], ["H", 0.6667, 0.1667, 0.2402], ["H", 0.8333, 0.5, 0.2402], ["H", 0.0, 0.8333, 0.2402], ["H", 1.0, 0.3333, 0.2402], ["O", 0.014, 0.9576, 0.5993], ["O", 0.5336, 0.5911, 0.9678], ["Ba", 0.8775, 0.6752, 0.8171], ["Ba", 0.2663, 0.1199, 0.6188], ["O", 0.7633, 0.4351, 0.7908], ["Ba", 0.287, 0.4501, 0.7505], ["O", 0.8728, 0.6865, 0.9647], ["O", 0.5388, 0.4856, 0.756], ["O", 0.9328, 0.1342, 0.8276], ["O", 0.032, 0.1591, 0.7653], ["O", 0.7858, 0.5746, 0.8678], ["Zr", 0.6685, 0.7143, 0.7462], ["O", 0.0384, 0.9568, 0.8063], ["O", 0.9343, 0.2889, 0.7161], ["Zr", 0.7935, 0.2432, 0.6882], ["O", 0.7305, 0.6886, 0.9206], ["O", 0.8077, 0.1448, 0.597], ["O", 0.82, 0.4191, 0.6722], ["O", 0.4638, 0.462, 0.5959], ["O", 0.2447, 0.3066, 0.8526], ["Zr", 0.3096, 0.3204, 0.6756], ["Ba", 0.0666, 0.3986, 0.8396], ["O", 0.5081, 0.2789, 0.8735], ["Ba", 0.5586, 0.7484, 0.8145], ["Ba", 0.3708, 0.9815, 0.9072], ["O", 0.281, 0.6956, 0.9087], ["O", 0.3481, 0.8971, 0.8009], ["O", 0.7237, 0.0445, 0.7845], ["Ba", 0.5938, 0.3913, 0.7145], ["O", 0.6941, 0.3325, 0.9633], ["Ba", 0.5979, 0.8085, 0.9441], ["O", 0.5277, 0.2164, 0.7627], ["O", 0.8011, 0.667, 0.5946], ["O", 0.7751, 0.6479, 0.7212], ["O", 0.8286, 0.1298, 0.6622], ["Ba", 0.9844, 0.6744, 0.6881], ["Ba", 0.9781, 0.3534, 0.6279], ["O", 0.8807, 0.714, 0.6463], ["O", 0.3044, 0.8056, 0.7103], ["Zr", 0.3931, 0.6297, 0.8856], ["Zr", 0.838, 0.3247, 0.9377], ["O", 0.1662, 0.3746, 0.5948], ["Ba", 0.1452, 0.1949, 0.9303], ["Ba", 0.5991, 0.1277, 0.8196], ["O", 0.9739, 0.9829, 0.9611], ["O", 0.6177, 0.1551, 0.7085], ["Ba", 0.7241, 0.9471, 0.6282], ["Zr", 0.7256, 0.7157, 0.88], ["Ba", 0.0803, 0.0288, 0.8546], ["Zr", 0.9301, 0.8241, 0.9349], ["Zr", 0.7139, 0.3571, 0.8813], ["Zr", 0.1963, 0.5279, 0.9388], ["Ba", 0.4489, 0.7119, 0.6867], ["Ba", 0.3635, 0.0127, 0.6833], ["Ba", 0.7588, 0.0446, 0.8733], ["O", 0.8206, 0.1578, 0.9607], ["Zr", 0.5686, 0.3841, 0.7865], ["O", 0.1893, 0.3758, 0.9638], ["Ba", 0.4922, 0.92, 0.7484], ["O", 0.2136, 0.8619, 0.5942], ["O", 0.3754, 0.459, 0.7056], ["O", 0.1663, 0.8405, 0.6441], ["O", 0.2063, 0.3109, 0.6422], ["O", 0.0108, 0.4907, 0.9616], ["O", 0.5064, 0.9235, 0.8488], ["O", 0.4485, 0.2721, 0.6625], ["O", 0.7777, 0.825, 0.846], ["O", 0.8131, 0.4658, 0.9142], ["O", 0.4631, 0.8928, 0.6435], ["Ba", 0.9524, 0.0611, 0.7161], ["O", 0.467, 0.5423, 0.6503], ["O", 0.5814, 0.7929, 0.8939], ["O", 0.4254, 0.2376, 0.8142], ["O", 0.3378, 0.1824, 0.9579], ["O", 0.679, 0.8596, 0.7211], ["O", 0.6911, 0.1944, 0.9073], ["O", 0.3316, 0.6979, 0.9631], ["O", 0.3239, 0.4809, 0.9148], ["O", 0.0256, 0.3895, 0.9155], ["Zr", 0.9067, 0.0302, 0.7937], ["O", 0.7834, 0.8155, 0.7777], ["Ba", 0.2555, 0.044, 0.7808], ["Zr", 0.9897, 0.7627, 0.6137], ["O", 0.2301, 0.5908, 0.6424], ["O", 0.904, 0.9213, 0.8978], ["O", 0.804, 0.3028, 0.8544], ["O", 0.4771, 0.6909, 0.7603], ["Ba", 0.5634, 0.4347, 0.9365], ["Ba", 0.7998, 0.2677, 0.7598], ["Ba", 0.0418, 0.6487, 0.889], ["O", 0.1085, 0.8558, 0.9208], ["O", 0.4906, 0.1705, 0.5819], ["O", 0.5494, 0.5107, 0.8158], ["O", 0.0874, 0.6522, 0.8338], ["Ba", 0.6534, 0.4857, 0.6336], ["O", 0.2384, 0.9111, 0.8635], ["Zr", 0.2888, 0.7743, 0.6249], ["O", 0.1943, 0.1379, 0.6939], ["Zr", 0.2903, 0.8097, 0.8374], ["Zr", 0.4399, 0.3727, 0.8467], ["Zr", 0.3317, 0.5001, 0.6203], ["O", 0.3695, 0.6841, 0.5963], ["O", 0.0014, 0.5784, 0.5982], ["O", 0.5213, 0.5555, 0.87], ["O", 0.3141, 0.6325, 0.8494]]}, "structure_after_r2scan": {"lattice_angstrom": [[9.567, 5.524, 0.0], [-9.567, 5.524, 0.0], [0.0, 0.0, 50.157]], "sites_fractional": [["Ga", 0.9989, 0.5105, 0.5636], ["Ga", 0.1719, 0.832, 0.5586], ["Ga", 0.005, 0.9904, 0.5633], ["Ga", 0.1653, 0.3384, 0.5605], ["Ga", 0.3348, 0.6671, 0.5602], ["Ga", 0.3504, 0.1705, 0.5556], ["Ga", 0.4913, 0.4945, 0.5606], ["Ga", 0.6672, 0.837, 0.553], ["Ga", 0.4992, 0.0199, 0.559], ["Ga", 0.6504, 0.3181, 0.5577], ["Ga", 0.8234, 0.6604, 0.5594], ["Ga", 0.8323, 0.1642, 0.5621], ["N", 0.1679, 0.6641, 0.5468], ["N", 0.3294, 0.9966, 0.5437], ["N", 0.1712, 0.1658, 0.5497], ["N", 0.3328, 0.5024, 0.5461], ["N", 0.5008, 0.8443, 0.5482], ["N", 0.5026, 0.3424, 0.5438], ["N", 0.6578, 0.6645, 0.5466], ["N", 0.8422, 0.9998, 0.5478], ["N", 0.6719, 0.166, 0.5453], ["N", 0.824, 0.4919, 0.5482], ["N", 0.9985, 0.8254, 0.547], ["N", 0.9952, 0.3366, 0.5486], ["Ga", 0.166, 0.6652, 0.5082], ["Ga", 0.3324, 0.9987, 0.5061], ["Ga", 0.1666, 0.1666, 0.509], ["Ga", 0.3333, 0.5, 0.5079], ["Ga", 0.4977, 0.8346, 0.5077], ["Ga", 0.5011, 0.3355, 0.5061], ["Ga", 0.6652, 0.6641, 0.5073], ["Ga", 0.8373, 0.0028, 0.5079], ["Ga", 0.6681, 0.1667, 0.5071], ["Ga", 0.833, 0.4984, 0.5087], ["Ga", 0.0002, 0.8328, 0.5083], ["Ga", 0.9989, 0.3349, 0.5093], ["N", 0.0, 0.5, 0.4949], ["N", 0.1667, 0.8333, 0.4949], ["N", 0.0, 0.0, 0.4949], ["N", 0.1667, 0.3333, 0.4949], ["N", 0.3333, 0.6667, 0.4949], ["N", 0.3333, 0.1667, 0.4949], ["N", 0.5, 0.5, 0.4949], ["N", 0.6667, 0.8333, 0.4949], ["N", 0.5, 0.0, 0.4949], ["N", 0.6667, 0.3333, 0.4949], ["N", 0.8333, 0.6667, 0.4949], ["N", 0.8333, 0.1667, 0.4949], ["Ga", 0.0, 0.5, 0.4558], ["Ga", 0.1667, 0.8333, 0.4558], ["Ga", 0.0, 0.0, 0.4558], ["Ga", 0.1667, 0.3333, 0.4558], ["Ga", 0.3333, 0.6667, 0.4558], ["Ga", 0.3333, 0.1667, 0.4558], ["Ga", 0.5, 0.5, 0.4558], ["Ga", 0.6667, 0.8333, 0.4558], ["Ga", 0.5, 0.0, 0.4558], ["Ga", 0.6667, 0.3333, 0.4558], ["Ga", 0.8333, 0.6667, 0.4558], ["Ga", 0.8333, 0.1667, 0.4558], ["N", 0.1667, 0.6667, 0.4431], ["N", 0.3333, 1.0, 0.4431], ["N", 0.1667, 0.1667, 0.4431], ["N", 0.3333, 0.5, 0.4431], ["N", 0.5, 0.8333, 0.4431], ["N", 0.5, 0.3333, 0.4431], ["N", 0.6667, 0.6667, 0.4431], ["N", 0.8333, 1.0, 0.4431], ["N", 0.6667, 0.1667, 0.4431], ["N", 0.8333, 0.5, 0.4431], ["N", 0.0, 0.8333, 0.4431], ["N", 1.0, 0.3333, 0.4431], ["Ga", 0.1667, 0.6667, 0.4041], ["Ga", 0.3333, 1.0, 0.4041], ["Ga", 0.1667, 0.1667, 0.4041], ["Ga", 0.3333, 0.5, 0.4041], ["Ga", 0.5, 0.8333, 0.4041], ["Ga", 0.5, 0.3333, 0.4041], ["Ga", 0.6667, 0.6667, 0.4041], ["Ga", 0.8333, 1.0, 0.4041], ["Ga", 0.6667, 0.1667, 0.4041], ["Ga", 0.8333, 0.5, 0.4041], ["Ga", 0.0, 0.8333, 0.4041], ["Ga", 1.0, 0.3333, 0.4041], ["N", 0.0, 0.5, 0.3913], ["N", 0.1667, 0.8333, 0.3913], ["N", 0.0, 0.0, 0.3913], ["N", 0.1667, 0.3333, 0.3913], ["N", 0.3333, 0.6667, 0.3913], ["N", 0.3333, 0.1667, 0.3913], ["N", 0.5, 0.5, 0.3913], ["N", 0.6667, 0.8333, 0.3913], ["N", 0.5, 0.0, 0.3913], ["N", 0.6667, 0.3333, 0.3913], ["N", 0.8333, 0.6667, 0.3913], ["N", 0.8333, 0.1667, 0.3913], ["Ga", 0.0, 0.5, 0.3523], ["Ga", 0.1667, 0.8333, 0.3523], ["Ga", 0.0, 0.0, 0.3523], ["Ga", 0.1667, 0.3333, 0.3523], ["Ga", 0.3333, 0.6667, 0.3523], ["Ga", 0.3333, 0.1667, 0.3523], ["Ga", 0.5, 0.5, 0.3523], ["Ga", 0.6667, 0.8333, 0.3523], ["Ga", 0.5, 0.0, 0.3523], ["Ga", 0.6667, 0.3333, 0.3523], ["Ga", 0.8333, 0.6667, 0.3523], ["Ga", 0.8333, 0.1667, 0.3523], ["N", 0.1667, 0.6667, 0.3395], ["N", 0.3333, 1.0, 0.3395], ["N", 0.1667, 0.1667, 0.3395], ["N", 0.3333, 0.5, 0.3395], ["N", 0.5, 0.8333, 0.3395], ["N", 0.5, 0.3333, 0.3395], ["N", 0.6667, 0.6667, 0.3395], ["N", 0.8333, 1.0, 0.3395], ["N", 0.6667, 0.1667, 0.3395], ["N", 0.8333, 0.5, 0.3395], ["N", 0.0, 0.8333, 0.3395], ["N", 1.0, 0.3333, 0.3395], ["H", 0.3333, 1.0, 0.3192], ["H", 0.1667, 0.1667, 0.3192], ["H", 0.3333, 0.5, 0.3192], ["H", 0.5, 0.8333, 0.3192], ["H", 0.6667, 0.6667, 0.3192], ["H", 0.6667, 0.1667, 0.3192], ["H", 0.8333, 0.5, 0.3192], ["H", 0.0, 0.8333, 0.3192], ["H", 1.0, 0.3333, 0.3192], ["Ga", 0.9947, 0.495, 0.9973], ["Ga", 0.1643, 0.8311, 0.005], ["Ga", 0.0024, 0.001, 0.9977], ["Ga", 0.1669, 0.3359, 0.9992], ["Ga", 0.3304, 0.6625, 0.9976], ["Ga", 0.3347, 0.1758, 0.9946], ["Ga", 0.5026, 0.5104, 0.9994], ["Ga", 0.6723, 0.8321, 0.0085], ["Ga", 0.5033, 0.004, 0.0058], ["Ga", 0.6692, 0.3353, 0.999], ["Ga", 0.8379, 0.6673, 0.9987], ["Ga", 0.8316, 0.1637, 0.9978], ["N", 0.1648, 0.6641, 0.0121], ["N", 0.3338, 0.0024, 0.0112], ["N", 0.1677, 0.1675, 0.0115], ["N", 0.3335, 0.5034, 0.0132], ["N", 0.5008, 0.8328, 0.012], ["N", 0.5014, 0.338, 0.0112], ["N", 0.675, 0.6682, 0.0148], ["N", 0.8372, 0.0021, 0.0131], ["N", 0.6684, 0.1678, 0.0136], ["N", 0.8354, 0.501, 0.0127], ["N", 0.0028, 0.8375, 0.0134], ["N", 0.9962, 0.3302, 0.0122], ["Ga", 0.1652, 0.6638, 0.0514], ["Ga", 0.3324, 0.0023, 0.0519], ["Ga", 0.1672, 0.1673, 0.0503], ["Ga", 0.333, 0.4995, 0.0513], ["Ga", 0.4978, 0.8314, 0.0527], ["Ga", 0.5, 0.3337, 0.0502], ["Ga", 0.6677, 0.6636, 0.0529], ["Ga", 0.8373, 0.0039, 0.0521], ["Ga", 0.6697, 0.1696, 0.0522], ["Ga", 0.8342, 0.5002, 0.051], ["Ga", 0.9983, 0.834, 0.0519], ["Ga", 0.0, 0.3334, 0.0507], ["N", 0.0, 0.5, 0.0645], ["N", 0.1667, 0.8333, 0.0645], ["N", 0.0, 0.0, 0.0645], ["N", 0.1667, 0.3333, 0.0645], ["N", 0.3333, 0.6667, 0.0645], ["N", 0.3333, 0.1667, 0.0645], ["N", 0.5, 0.5, 0.0645], ["N", 0.6667, 0.8333, 0.0645], ["N", 0.5, 0.0, 0.0645], ["N", 0.6667, 0.3333, 0.0645], ["N", 0.8333, 0.6667, 0.0645], ["N", 0.8333, 0.1667, 0.0645], ["Ga", 0.0, 0.5, 0.1036], ["Ga", 0.1667, 0.8333, 0.1036], ["Ga", 0.0, 0.0, 0.1036], ["Ga", 0.1667, 0.3333, 0.1036], ["Ga", 0.3333, 0.6667, 0.1036], ["Ga", 0.3333, 0.1667, 0.1036], ["Ga", 0.5, 0.5, 0.1036], ["Ga", 0.6667, 0.8333, 0.1036], ["Ga", 0.5, 0.0, 0.1036], ["Ga", 0.6667, 0.3333, 0.1036], ["Ga", 0.8333, 0.6667, 0.1036], ["Ga", 0.8333, 0.1667, 0.1036], ["N", 0.1667, 0.6667, 0.1163], ["N", 0.3333, 1.0, 0.1163], ["N", 0.1667, 0.1667, 0.1163], ["N", 0.3333, 0.5, 0.1163], ["N", 0.5, 0.8333, 0.1163], ["N", 0.5, 0.3333, 0.1163], ["N", 0.6667, 0.6667, 0.1163], ["N", 0.8333, 1.0, 0.1163], ["N", 0.6667, 0.1667, 0.1163], ["N", 0.8333, 0.5, 0.1163], ["N", 0.0, 0.8333, 0.1163], ["N", 1.0, 0.3333, 0.1163], ["Ga", 0.1667, 0.6667, 0.1553], ["Ga", 0.3333, 1.0, 0.1553], ["Ga", 0.1667, 0.1667, 0.1553], ["Ga", 0.3333, 0.5, 0.1553], ["Ga", 0.5, 0.8333, 0.1553], ["Ga", 0.5, 0.3333, 0.1553], ["Ga", 0.6667, 0.6667, 0.1553], ["Ga", 0.8333, 1.0, 0.1553], ["Ga", 0.6667, 0.1667, 0.1553], ["Ga", 0.8333, 0.5, 0.1553], ["Ga", 0.0, 0.8333, 0.1553], ["Ga", 1.0, 0.3333, 0.1553], ["N", 0.0, 0.5, 0.1681], ["N", 0.1667, 0.8333, 0.1681], ["N", 0.0, 0.0, 0.1681], ["N", 0.1667, 0.3333, 0.1681], ["N", 0.3333, 0.6667, 0.1681], ["N", 0.3333, 0.1667, 0.1681], ["N", 0.5, 0.5, 0.1681], ["N", 0.6667, 0.8333, 0.1681], ["N", 0.5, 0.0, 0.1681], ["N", 0.6667, 0.3333, 0.1681], ["N", 0.8333, 0.6667, 0.1681], ["N", 0.8333, 0.1667, 0.1681], ["Ga", 0.0, 0.5, 0.2071], ["Ga", 0.1667, 0.8333, 0.2071], ["Ga", 0.0, 0.0, 0.2071], ["Ga", 0.1667, 0.3333, 0.2071], ["Ga", 0.3333, 0.6667, 0.2071], ["Ga", 0.3333, 0.1667, 0.2071], ["Ga", 0.5, 0.5, 0.2071], ["Ga", 0.6667, 0.8333, 0.2071], ["Ga", 0.5, 0.0, 0.2071], ["Ga", 0.6667, 0.3333, 0.2071], ["Ga", 0.8333, 0.6667, 0.2071], ["Ga", 0.8333, 0.1667, 0.2071], ["N", 0.1667, 0.6667, 0.2199], ["N", 0.3333, 1.0, 0.2199], ["N", 0.1667, 0.1667, 0.2199], ["N", 0.3333, 0.5, 0.2199], ["N", 0.5, 0.8333, 0.2199], ["N", 0.5, 0.3333, 0.2199], ["N", 0.6667, 0.6667, 0.2199], ["N", 0.8333, 1.0, 0.2199], ["N", 0.6667, 0.1667, 0.2199], ["N", 0.8333, 0.5, 0.2199], ["N", 0.0, 0.8333, 0.2199], ["N", 1.0, 0.3333, 0.2199], ["H", 0.3333, 1.0, 0.2402], ["H", 0.1667, 0.1667, 0.2402], ["H", 0.3333, 0.5, 0.2402], ["H", 0.5, 0.8333, 0.2402], ["H", 0.6667, 0.6667, 0.2402], ["H", 0.6667, 0.1667, 0.2402], ["H", 0.8333, 0.5, 0.2402], ["H", 0.0, 0.8333, 0.2402], ["H", 1.0, 0.3333, 0.2402], ["O", 0.019, 0.9545, 0.5992], ["O", 0.5388, 0.5837, 0.9665], ["Ba", 0.8387, 0.6104, 0.8164], ["Ba", 0.2757, 0.1191, 0.6185], ["O", 0.7255, 0.3694, 0.7896], ["Ba", 0.2448, 0.3783, 0.7506], ["O", 0.8736, 0.6915, 0.9641], ["O", 0.5089, 0.4244, 0.7548], ["O", 0.9021, 0.0784, 0.8283], ["O", 0.9942, 0.083, 0.7667], ["O", 0.7391, 0.5069, 0.8659], ["Zr", 0.6251, 0.6558, 0.7478], ["O", 0.994, 0.8881, 0.8083], ["O", 0.9367, 0.2439, 0.7194], ["Zr", 0.8088, 0.2243, 0.6904], ["O", 0.7505, 0.6688, 0.9154], ["O", 0.7948, 0.1286, 0.597], ["O", 0.8397, 0.4036, 0.6751], ["O", 0.4571, 0.4443, 0.5958], ["O", 0.2132, 0.2461, 0.8535], ["Zr", 0.2726, 0.2666, 0.6789], ["Ba", 0.032, 0.34, 0.842], ["O", 0.4743, 0.2187, 0.874], ["Ba", 0.5171, 0.6843, 0.8141], ["Ba", 0.3557, 0.9462, 0.8993], ["O", 0.2494, 0.6613, 0.9066], ["O", 0.31, 0.8283, 0.8013], ["O", 0.6799, 0.9737, 0.7875], ["Ba", 0.5968, 0.3708, 0.7116], ["O", 0.688, 0.3224, 0.9638], ["Ba", 0.5972, 0.8003, 0.9424], ["O", 0.4858, 0.1398, 0.7657], ["O", 0.7999, 0.6619, 0.5949], ["O", 0.7525, 0.6238, 0.7222], ["O", 0.826, 0.1042, 0.6632], ["Ba", 0.9999, 0.6667, 0.6881], ["Ba", 0.9714, 0.334, 0.6282], ["O", 0.8799, 0.7032, 0.6465], ["O", 0.2712, 0.7728, 0.7092], ["Zr", 0.3646, 0.5973, 0.8846], ["Zr", 0.819, 0.293, 0.9377], ["O", 0.1646, 0.3693, 0.5955], ["Ba", 0.1414, 0.1828, 0.9277], ["Ba", 0.5552, 0.0609, 0.8208], ["O", 0.9816, 0.986, 0.962], ["O", 0.63, 0.1445, 0.7095], ["Ba", 0.697, 0.9157, 0.6298], ["Zr", 0.6794, 0.6473, 0.878], ["Ba", 0.044, 0.975, 0.857], ["Zr", 0.9285, 0.8304, 0.933], ["Zr", 0.6816, 0.3008, 0.8812], ["Zr", 0.1798, 0.5082, 0.9388], ["Ba", 0.4185, 0.6731, 0.6874], ["Ba", 0.3722, 0.9932, 0.6844], ["Ba", 0.7353, 0.9971, 0.8741], ["O", 0.7928, 0.1294, 0.9627], ["Zr", 0.5316, 0.3185, 0.7856], ["O", 0.1808, 0.3621, 0.9637], ["Ba", 0.4412, 0.8522, 0.7521], ["O", 0.2155, 0.8578, 0.5943], ["O", 0.3499, 0.4187, 0.7051], ["O", 0.1605, 0.8266, 0.6443], ["O", 0.2224, 0.3131, 0.6435], ["O", 0.9992, 0.4764, 0.9613], ["O", 0.449, 0.8602, 0.8548], ["O", 0.4319, 0.2515, 0.6654], ["O", 0.7521, 0.7749, 0.8477], ["O", 0.782, 0.4195, 0.9134], ["O", 0.4512, 0.882, 0.6445], ["Ba", 0.9085, 0.9878, 0.7177], ["O", 0.505, 0.6025, 0.6437], ["O", 0.5599, 0.7424, 0.8944], ["O", 0.3897, 0.1777, 0.8152], ["O", 0.3386, 0.1816, 0.9592], ["O", 0.6278, 0.8055, 0.7245], ["O", 0.6688, 0.1494, 0.9089], ["O", 0.326, 0.6836, 0.962], ["O", 0.3041, 0.4572, 0.9147], ["O", 0.006, 0.3601, 0.9167], ["Zr", 0.8672, 0.9641, 0.7957], ["O", 0.7362, 0.7479, 0.78], ["Ba", 0.2114, 0.9837, 0.7832], ["Zr", 0.9896, 0.7584, 0.6143], ["O", 0.2236, 0.5777, 0.6425], ["O", 0.8987, 0.951, 0.9049], ["O", 0.7646, 0.2399, 0.8544], ["O", 0.4282, 0.6201, 0.7627], ["Ba", 0.5527, 0.4132, 0.9363], ["Ba", 0.7599, 0.1959, 0.7601], ["Ba", 0.0017, 0.6147, 0.8906], ["O", 0.0965, 0.853, 0.9166], ["O", 0.4914, 0.1695, 0.5824], ["O", 0.518, 0.4501, 0.8154], ["O", 0.0432, 0.5826, 0.8357], ["Ba", 0.6503, 0.4888, 0.6343], ["O", 0.188, 0.8509, 0.8603], ["Zr", 0.2806, 0.7619, 0.6251], ["O", 0.1594, 0.0829, 0.6953], ["Zr", 0.2441, 0.7421, 0.8373], ["Zr", 0.4072, 0.3135, 0.8465], ["Zr", 0.3356, 0.4992, 0.6209], ["O", 0.3681, 0.6801, 0.5963], ["O", 0.0031, 0.5738, 0.5986], ["O", 0.4785, 0.4998, 0.8698], ["O", 0.2818, 0.5739, 0.8477]]}, "definitions": "The barrier for holes is the channel's valence edge less the insulator's, and that for electrons is the insulator's conduction edge less the channel's. By our own rule, the glass's valence edge passes over one filled level for every 20 anions, which in oxides usually puts it 0.2 to 0.7 eV under the highest, and with nitrogen can put it further. Its conduction edge passes over up to as many empty levels that are spread over fewer than ten atoms.", "run_times": ["r²SCAN and HSE06 on the channel's crystal (4 atoms): 11 s on 16 vCPUs (Intel Xeon).", "melt, quench and vibrations of the glass with PET-MAD, 6 runs (96 atoms): 1,481 to 2,166 s each on 4 vCPUs (AMD EPYC).", "r²SCAN relaxation of the glass in the DFT code, 6 runs (96 atoms): 141 to 1,249 s each on 16 vCPUs (AMD EPYC, Intel Xeon).", "levels of the glass in the DFT code, once with HSE06 and twice with dielectric-dependent PBE0, 6 runs (96 atoms): 298 to 543 s each on 16 vCPUs (AMD EPYC, Intel Xeon).", "melt and quench of the insulator on the channel with PET-MAD, 10 runs (273 atoms): 632 to 1,555 s each on 16 vCPUs (AMD EPYC, Intel Xeon).", "r²SCAN relaxation of the stack in the DFT code, 10 runs (363 atoms): 518 to 1,378 s each on 16 vCPUs (AMD EPYC, Intel Xeon)."]}